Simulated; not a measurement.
{"formula": "KCu2VS4", "space_group": "Ama2", "property": "phonon spectrum", "method": {"name": "harmonic phonons by finite displacements in r²SCAN", "program": "The DFT code for the forces and phonopy 4.13 for the interpolation, with our own scripts for the force constants and sums", "known_error": "In our tests of r²SCAN on insulators without moments, the highest optical frequency at Γ, without any longitudinal shift, was typically 1.3% from the measured one (91 crystals) and the entropy at 298 K 1.2% (62), with nine in ten within about 6 and 4%, but one soft polar mode was 30% too low."}, "notes": ["The force constants are from frozen waves at 6 distinct wavevectors, on a superlattice that is at least 10 Å across.", "The LO–TO splitting is from Born charges and ε∞ found by perturbation theory with r²SCAN.", "The optical frequencies at Γ are without the shift of the longitudinal modes.", "The sums over the modes are given whether or not the crystal survives to each temperature, and leave out anharmonicity and thermal expansion.", "An instability between the calculated wavevectors could be missed, as could a weak one to a uniform strain.", "The Debye temperature is that of a Debye spectrum with the same mean frequency, and can lie far from the usual one, which rests on the sound waves.", "The dispersion's lines are in the reciprocal axes of the conventional cell, and run from Γ up to the wave that doubles the primitive cell. A point with * is interpolated, which is least sure for the lowest branches, and can make a real mode imaginary. At ζ = 0 the longitudinal modes have their shift for that direction.", "Wavevectors q are in the reciprocal axes of the conventional cell. After ≡ comes the shortest equivalent one.", "The remaining notes are on the crystal's structure and ground state.", "r²SCAN puts Cu's and Ag's filled d levels too high, so such a compound's gap is typically 0.6 to 1.1 eV too narrow, and can close."], "caution": "Some of these results are doubtful; see the notes after them.", "values": {"has_imaginary_modes": null, "highest_frequency_cm-1": 497, "optical_frequencies_at_gamma_cm-1": [43, 56, 57, 65, 67, 68, 72, 79, 90, 91, 96, 97, 98, 99, 118, 142, 157, 180, 181, 194, 200, 206, 208, 219, 220, 239, 244, 259, 261, 268, 273, 293, 297, 302, 305, 312, 315, 400, 400, 451, 453, 461, 461, 484, 487], "highest_longitudinal_frequency_at_gamma_cm-1": 497, "frequencies_at_zone_boundary_cm-1": {"q = (0, 0, 1) ≡ (0, 1, 0)": [16, 24, 36, 44, 46, 50, 60, 70, 73, 76, 83, 88, 94, 96, 98, 101, 105, 116, 143, 157, 181, 181, 194, 201, 207, 208, 219, 220, 242, 242, 260, 260, 268, 273, 293, 298, 302, 305, 312, 315, 399, 402, 451, 455, 459, 463, 484, 495], "q = (1/2, 0, 1) ≡ (1/2, 1, 0)": [26, 26, 43, 43, 59, 59, 71, 71, 76, 76, 86, 86, 94, 94, 99, 99, 107, 107, 152, 152, 182, 182, 197, 197, 206, 206, 221, 221, 241, 241, 259, 259, 272, 272, 300, 300, 301, 301, 310, 310, 399, 399, 449, 449, 465, 465, 486, 486], "q = (1/2, 0, 0)": [32, 32, 43, 43, 63, 63, 69, 69, 74, 74, 83, 83, 96, 96, 97, 97, 105, 105, 152, 152, 182, 182, 199, 199, 206, 206, 221, 221, 241, 241, 259, 259, 273, 273, 300, 300, 301, 301, 309, 309, 399, 399, 449, 449, 468, 468, 485, 485], "q = (1/2, 1/2, 1/2)": [36, 45, 54, 54, 63, 69, 70, 74, 74, 79, 85, 86, 92, 95, 103, 104, 132, 133, 156, 156, 173, 173, 190, 191, 202, 204, 225, 225, 244, 244, 257, 258, 271, 272, 298, 298, 304, 304, 310, 310, 401, 401, 453, 453, 466, 468, 489, 490], "q = (0, 1/2, 1/2)": [43, 47, 48, 53, 56, 59, 64, 67, 71, 79, 79, 91, 91, 94, 103, 109, 132, 140, 147, 156, 167, 183, 186, 197, 198, 203, 223, 224, 244, 246, 258, 259, 267, 271, 293, 294, 306, 307, 314, 315, 400, 403, 453, 457, 460, 466, 492, 493]}, "dispersion_cm-1": {"(ζ, 0, 0)": {"ζ = 0": [0, 0, 0, 51, 56, 65, 67, 68, 72, 74, 79, 90, 91, 96, 97, 98, 99, 118, 142, 157, 180, 181, 196, 200, 206, 208, 219, 221, 239, 244, 259, 261, 268, 273, 293, 297, 302, 305, 312, 315, 400, 401, 451, 453, 461, 473, 484, 487], "ζ = 1/4*": [18, 20, 35, 55, 55, 61, 66, 68, 73, 76, 80, 89, 92, 96, 96, 99, 101, 113, 146, 156, 181, 181, 197, 199, 206, 207, 220, 221, 239, 243, 259, 260, 270, 273, 295, 298, 303, 304, 310, 313, 399, 400, 450, 451, 463, 471, 484, 486], "ζ = 1/2": [32, 32, 43, 43, 63, 63, 69, 69, 74, 74, 83, 83, 96, 96, 97, 97, 105, 105, 152, 152, 182, 182, 199, 199, 206, 206, 221, 221, 241, 241, 259, 259, 273, 273, 300, 300, 301, 301, 309, 309, 399, 399, 449, 449, 468, 468, 485, 485]}, "(0, ζ, 0)": {"ζ = 0": [0, 0, 0, 43, 56, 57, 66, 67, 68, 75, 79, 91, 96, 97, 97, 98, 108, 118, 142, 158, 180, 181, 194, 202, 207, 208, 219, 221, 239, 244, 259, 261, 268, 273, 293, 297, 302, 305, 312, 315, 400, 401, 451, 456, 461, 461, 484, 496], "ζ = 1/2*": [12, 16, 29, 39, 50, 57, 59, 70, 73, 74, 83, 91, 93, 96, 98, 99, 107, 117, 143, 158, 181, 181, 194, 201, 207, 208, 219, 220, 240, 244, 259, 260, 268, 273, 293, 297, 302, 305, 312, 315, 399, 401, 451, 456, 459, 462, 484, 495], "ζ = 1": [16, 24, 36, 44, 46, 50, 60, 70, 73, 76, 83, 88, 94, 96, 98, 101, 105, 116, 143, 157, 181, 181, 194, 201, 207, 208, 219, 220, 242, 242, 260, 260, 268, 273, 293, 298, 302, 305, 312, 315, 399, 402, 451, 455, 459, 463, 484, 495]}, "(0, 0, ζ)": {"ζ = 0": [0, 0, 0, 43, 56, 57, 65, 68, 72, 72, 82, 90, 91, 96, 98, 99, 99, 119, 142, 157, 180, 181, 194, 200, 206, 210, 219, 221, 240, 244, 259, 261, 268, 273, 293, 297, 302, 305, 312, 315, 400, 401, 453, 457, 461, 461, 487, 497], "ζ = 1/2*": [44, 44, 50, 53, 56, 59, 63, 69, 69, 79, 79, 90, 91, 95, 103, 109, 132, 140, 147, 156, 167, 183, 186, 197, 198, 203, 223, 224, 244, 246, 258, 259, 267, 271, 293, 294, 306, 307, 314, 315, 400, 403, 453, 457, 460, 466, 492, 493], "ζ = 1": [16, 24, 36, 44, 46, 50, 60, 70, 73, 76, 83, 88, 94, 96, 98, 101, 105, 116, 143, 157, 181, 181, 194, 201, 207, 208, 219, 220, 242, 242, 260, 260, 268, 273, 293, 298, 302, 305, 312, 315, 399, 402, 451, 455, 459, 463, 484, 495]}}, "density_of_states": {"bin_width_cm-1": 25, "percent_of_modes": [1, 5, 13, 13, 5, 3, 3, 8, 8, 4, 8, 4, 8, 0, 0, 1, 3, 0, 8, 4]}, "mean_frequency_cm-1": 214, "mean_frequency_by_element_cm-1": {"K": 72, "Cu": 144, "V": 320, "S": 258}, "debye_temperature_of_the_mean_frequency_K": 410, "widest_gap_cm-1": 84, "branch_groups": [{"branches": 20, "range_cm-1": [0, 158], "kinetic_energy_percent": {"Cu": 38, "K": 30, "S": 27}}, {"branches": 6, "range_cm-1": [167, 210], "kinetic_energy_percent": {"S": 40, "Cu": 38, "V": 22}}, {"branches": 2, "range_cm-1": [219, 225], "kinetic_energy_percent": {"S": 66, "Cu": 27}}, {"branches": 2, "range_cm-1": [239, 246], "kinetic_energy_percent": {"S": 74, "Cu": 16}}, {"branches": 2, "range_cm-1": [257, 261], "kinetic_energy_percent": {"S": 79, "Cu": 19}}, {"branches": 2, "range_cm-1": [267, 273], "kinetic_energy_percent": {"S": 79, "Cu": 21}}, {"branches": 6, "range_cm-1": [293, 315], "kinetic_energy_percent": {"S": 90}}, {"branches": 2, "range_cm-1": [399, 403], "kinetic_energy_percent": {"S": 95}}, {"branches": 4, "range_cm-1": [449, 473], "kinetic_energy_percent": {"S": 50, "V": 49}}, {"branches": 2, "range_cm-1": [484, 497], "kinetic_energy_percent": {"V": 52, "S": 47}}], "zero_point_energy_meV_per_atom": 39.8, "vibrational_free_energy_meV_per_atom": {"50 K": 39, "100 K": 35, "200 K": 16, "298 K": -12, "600 K": -139, "1000 K": -367}, "vibrational_entropy_J_per_K_mol_atoms": {"50 K": 4.6, "100 K": 11.6, "200 K": 23.3, "298 K": 31.7, "600 K": 48.1, "1000 K": 60.6}, "isochoric_heat_capacity_J_per_K_mol_atoms": {"50 K": 7.2, "100 K": 13.4, "200 K": 19.9, "298 K": 22.3, "600 K": 24.2, "1000 K": 24.7}, "isochoric_specific_heat_at_298_K_J_per_g_K": 0.516, "mean_on_site_force_constant_N_per_m": {"K": 13, "Cu": 100, "V": 383, "S": 154}, "rms_displacement_along_one_axis_at_298_K_Å": null, "rms_displacement_along_one_axis_at_0_K_Å": null, "rms_displacement_by_axis_at_298_K_Å": null}, "structure": {"cell": {"a": 7.345, "b": 17.975, "c": 5.368}, "sites": [["K", "4b", 0.25, 0.1822, 0], ["Cu", "4a", 0, 0, 0.2585], ["Cu", "4b", 0.25, 0.393, 0.2407], ["V", "4b", 0.25, 0.3906, 0.741], ["S", "4b", 0.25, 0.2938, 0.5049], ["S", "4b", 0.25, 0.4923, 0.5063], ["S", "8c", 0.0072, 0.3915, 0.976]], "relaxed_in": "r²SCAN", "starting_structure": "a calculated one from the Materials Project"}, "ground_state": {"method": "r²SCAN", "program": "dft", "energy_above_hull_meV_per_atom": 0, "magnetic_order": "none"}, "notes_on_the_results": {"notes": ["The zone's boundary is listed only where a wave doubles the cell. The softest mode there has 48% of its kinetic energy on S, 31% on Cu and 17% on V, and moves the atoms mostly along a. S moves furthest.", "A mode at Γ or on the zone's boundary is too soft, beside the calculation's noise, to be sure of its frequency or that it's real, so the displacements are unsettled and may be far off, and the sums at 50 to 200 K are less sure than the rest."]}, "run_times": {"this_property": ["r²SCAN single point (16 atoms, 96 k-points): 38 s on 4 vCPUs (AMD EPYC).", "r²SCAN single point, 122 runs: from 11 s (16 atoms, 96 k-points) to 51 s (32 atoms, 48 k-points) on 16 vCPUs (AMD EPYC), summing to 65 min.", "r²SCAN DFPT permittivity and Born charges with their ground state (16 atoms, 72 k-points, further k-points of its own for the field's response): 87 s on 4 vCPUs (Intel Xeon 6975P-C).", "phonopy, phonon spectrum and thermal properties from given force constants (16 atoms): 8 s on 4 vCPUs (Intel Xeon).", "phonopy, phonon density of states from given force constants (16 atoms): 4 s on 4 vCPUs (Intel Xeon).", "phonopy, phonon dispersion from given force constants (16 atoms): 2 s on 4 vCPUs (Intel Xeon).", "Together these used 18 vCPU-hours."]}}